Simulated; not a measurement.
{"step": "CH3CCC(CH3)O* → CH3CCCCH3* + O*", "face": "Mo(110)", "about": "Part of a network of reactions for the thermal atomic layer deposition of Mo on itself. The slab was cut from the crystal at rev-vdW-DF2's lattice (a = 3.149 Å), and is 6.7 Å thick, with its lowest 50% of atoms held. In rev-vdW-DF2's tests of this slab with Cl, CO and an adatom, a finer k-mesh than the energies' moved an energy of adsorption by up to 0.03 eV (1.5%), a wider cell (where the site was the same) by 0.02 eV (0.8%), and more held layers by 0.02 eV (0.9%), where the percentages are of those energies' mean size. ", "method": "Plane-wave PAW DFT in our DFT code. rev-vdW-DF2 made the structures and vibrations, from starts that learned potentials proposed, and r²SCAN+rVV10, optB88-vdW and RPBE are single points on those structures. optB88-vdW is close kin to rev-vdW-DF2, so their agreement shows little, and RPBE has no dispersion, so it binds large fragments too weakly. A star marks what is adsorbed. Each fragment is alone in its cell on a clean face, where a film that grows is crowded and rough. Energies are electronic, with no zero-point energy unless they say so. The slab is Mo64, with its lowest 32 atoms held, in a cell of 1.12 nm² by 25 Å, with a dipole correction. Its k-mesh is 2×2 shifted for structures and 3×3 for energies, which are extrapolated from a Gaussian smearing of 0.2 eV. Each energy had a search for lower electronic states. rev-vdW-DF2's also tested for a magnet, and the other methods have spin only where it found one. Wavenumbers are with the slab held still, so by the reduced mass the stretch of a bond to one of its atoms is too low, by up to about half where that atom is much the lighter. Reactants and products are each at their lowest found, and apart, from runs that aren't among those timed here. Free molecules and solids were relaxed in rev-vdW-DF2 too, in cells and meshes of their own, and each method has one cutoff for them and the slab. Atoms count as bonded within 1.22 times the sum of their covalent radii plus 0.1 Å, and hollows of different stacking aren't told apart.", "search": "The learned potential PET-MAD began 18 scans and 40 guesses with the bonds half made, and refined the lowest, which it also tried at 24 other places. Another learned potential climbed from 32 copies of the lowest tops. DFT tried 3 of the lowest paths, and a lower one may exist. Moves between sites and conformers are taken to be faster than the step. One calculator jumped between all these structures, which is the likely cause of any warning on its trajectory's energy.", "known_errors": ["Against 15 barriers of small molecules on Ru, Rh, Ir and NiAl, derived from measurements (three are those of functionals that match molecular beams, one of them RPBE), the mean absolute error was 0.41 eV (46% of the mean size) in rev-vdW-DF2, 0.50 (55%) in r²SCAN+rVV10, 0.35 (39%) in optB88-vdW and 0.16 (18%) in RPBE. On average rev-vdW-DF2 put the 7 from the gas 0.56 eV (77%) too low, the 5 splittings on the surface 0.29 eV (31%) too low and the 3 recombinations 0.28 eV (22%) too high. In rev-vdW-DF2, 29 differences between them of over 0.2 eV (0.87 on average) were 58% off, and 86% had the right sign. So rev-vdW-DF2 missed our pass mark (0.2 eV and 25%, with differences under 50% off and 85% right in sign). RPBE met it. Trends between faces are barely tested. No measured case had a halogen, a precursor or a large ligand, or was on Mo or a silicide.", "A random 162 steps were searched again on PET-MAD alone, about three times as hard and from another seed. In rev-vdW-DF2 its top was over 0.1 eV lower (about 14% of a typical barrier) in 24, and that much higher in 11. Only 10 of the lower ones were converged saddles that lead to the products, and those were at most 0.5 eV lower.", "As a test of the program alone, VASP made r²SCAN+rVV10 single points on the same structures for 1099 steps of smaller fragments without spin. Its barriers differed from our DFT code's by a mean 0.004 eV (0.6% of their mean size), and by at most 0.03."], "outcome": "The top is a saddle that was converged on DFT's forces, with a negative curvature along its mode. DFT relaxations from its two sides gave the structures before and after it. Those could stop at 0.05 eV/Å, so either may be a shelf and no true minimum.", "top_above_the_reactants_eV": {"rev-vdW-DF2": 0.23, "r²SCAN+rVV10": 0.27, "optB88-vdW": 0.22, "RPBE": 0.24, "range": "0.05 eV, 21% of their mean size (0.05 eV without RPBE)"}, "top_above_the_free_molecule_eV": {"rev-vdW-DF2": -4.71, "r²SCAN+rVV10": -5.12, "optB88-vdW": -4.58, "RPBE": -3.06, "range": "2.06 eV, 47% of their mean size (0.54 eV without RPBE)", "signs": "agree"}, "reaction_energy_eV": {"rev-vdW-DF2": -1.42, "r²SCAN+rVV10": -1.5, "optB88-vdW": -1.4, "RPBE": -1.36, "range": "0.14 eV, 10% of their mean size (0.10 eV without RPBE)", "signs": "agree"}, "rates": {"about": "By transition-state theory, at kT/h over the highest in free energy of the top and the two sides, with no tunnelling, diffusion or count of equivalent paths. Where two fragments meet, a constant is per site, and is to be multiplied by both coverages. The adsorbate's atoms vibrate harmonically on a rigid slab, with imaginary modes and those under 50 cm⁻¹ raised to that, which understates the entropy of what is loosely bound.", "°C": [200, 300, 400], "forward": {"rev-vdW-DF2_zero_point_change_to_the_top_eV": -0.05, "rev-vdW-DF2_prefactor_over_the_top_at_300_°C_per_s": "7.7e+12", "log10_rate_constant_per_s": {"rev-vdW-DF2": [10.9, 11.3, 11.5], "r²SCAN+rVV10": [10.5, 11.0, 11.3], "optB88-vdW": [11.0, 11.3, 11.6], "RPBE": [10.8, 11.2, 11.5], "range": [0.5, 0.3, 0.3], "range_without_RPBE": [0.5, 0.3, 0.3]}}, "backward": {"rev-vdW-DF2_zero_point_change_to_the_top_eV": 0.01, "rev-vdW-DF2_prefactor_over_the_top_at_300_°C_per_s": "6.3e+12", "log10_rate_constant_per_s": {"rev-vdW-DF2": [-4.9, -1.8, 0.4], "r²SCAN+rVV10": [-6.1, -2.8, -0.5], "optB88-vdW": [-4.6, -1.5, 0.6], "RPBE": [-4.3, -1.3, 0.8], "range": [1.8, 1.5, 1.3], "range_without_RPBE": [1.5, 1.3, 1.1]}}, "from_the_gas": {"about": "Of an ideal gas that is trapped at every collision, and then either leaves or takes this step, on 15 sites a nm².", "collisions_per_site_and_s_at_10_Pa": [8900.0, 8100.0, 7500.0], "log10_chance_per_collision": {"rev-vdW-DF2": [0.0, 0.0, 0.0], "r²SCAN+rVV10": [0.0, 0.0, 0.0], "optB88-vdW": [0.0, 0.0, 0.0], "RPBE": [0.0, 0.0, 0.0], "range": [0.0, 0.0, 0.0], "range_without_RPBE": [0.0, 0.0, 0.0]}}}, "in_rev-vdW-DF2": {"apart": {"CH3CCC(CH3)O*": "C to 3 Mo (×2); C to 1 Mo; O to 3 Mo", "CH3CCCCH3*": "C to 3 Mo (×3)", "O*": "O to 3 Mo"}, "along_the_path": {"before": {"eV_against_the_top_on_the_structures_mesh": -0.24, "parting_C7–O12_Å": 1.44, "bonded": "C to 3 Mo (×2); C to 1 Mo; O to 3 Mo"}, "top": {"eV_against_the_top_on_the_structures_mesh": 0.0, "parting_C7–O12_Å": 1.8, "bonded": "C to 3 Mo (×2); C to 1 Mo; O to 3 Mo"}, "after": {"eV_against_the_top_on_the_structures_mesh": -1.41, "parting_C7–O12_Å": 3.4, "bonded": "C to 3 Mo (×3); O to 3 Mo"}}, "at_the_top": {"bonds_to_the_slab_Å": {"C5–Mo(s)": [2.2, 2.33, 2.35], "C6–Mo(s)": [2.17, 2.19, 2.42], "C7–Mo(s)": [2.09], "O12–Mo(s)": [2.08, 2.11, 2.24]}, "own_bonds_Å": {"C1–C5": 1.52, "C5–C6": 1.43, "C6–C7": 1.4, "C7–C8": 1.48}, "bader_charge_e": -1.89, "bader_charges_e": {"C1": 0.03, "C5": -0.51, "C6": -0.55, "C7": -0.05, "C8": 0.07, "O12": -0.99}, "work_function_eV": {"clean": 4.84, "with_it": 4.16}, "d_band_centre_of_the_bonded_atoms_when_clean_eV": -0.21, "largest_move_of_a_slab_atom_Å": 0.13, "wavenumbers_cm-1": "407i 112 117 146 152 177 199 268 271 320 346 375 413 437 484 679 716 959 966 971 1019 1051 1180 1337 1339 1399 1412 1413 1423 1436 2901 2921 2964 2978 2980 3016", "structure_Å": "C1 0.00 0.00 3.01; H2 0.78 0.53 3.59; H3 -0.31 -0.90 3.57; H4 -0.87 0.67 2.94; C5 0.53 -0.38 1.64; C6 1.56 -1.36 1.51; C7 2.58 -2.11 2.11; C8 3.12 -2.29 3.47; H9 4.02 -2.92 3.46; H10 3.38 -1.30 3.86; H11 2.37 -2.74 4.14; O12 2.53 -3.76 1.38; Mo(s) -0.70 0.58 0.09; Mo(s) 0.09 -1.99 0.02; Mo(s) 2.02 0.53 0.07; Mo(s) 3.05 -2.02 0.07; Mo(s) 1.10 -4.54 0.08; Mo(s) 3.93 -4.64 0.07"}}, "notes": ["No barrier was sought between the gas and its adsorbed state."], "run_times": ["a search for a fragment's poses with the learned potential PET-MAD (76 atoms): 913 s on 16 vCPUs (AMD EPYC).", "a search for a step's saddles with the learned potential PET-MAD (76 atoms): 879 s on 16 vCPUs (AMD EPYC).", "rev-vdW-DF2 search for a saddle and its ends in our DFT code, with the learned potential PET-MAD choosing the steps (76 atoms): 694 s on 16 vCPUs (AMD EPYC).", "rev-vdW-DF2 relaxation of a slab in our DFT code (64 atoms): 29 s on 16 vCPUs (AMD EPYC).", "rev-vdW-DF2 single point on a slab in our DFT code, with a search for lower electronic states, 3 runs (64 to 76 atoms): 20 to 291 s each on 16 vCPUs (AMD EPYC).", "r²SCAN+rVV10 single point on a slab in our DFT code, with a search for lower electronic states, 2 runs (64 to 76 atoms): 166 to 253 s each on 16 vCPUs (AMD EPYC, Intel Xeon).", "optB88-vdW single point on a slab in our DFT code, with a search for lower electronic states, 2 runs (64 to 76 atoms): 41 to 73 s each on 16 vCPUs (AMD EPYC).", "RPBE single point on a slab in our DFT code, with a search for lower electronic states, 2 runs (64 to 76 atoms): 45 to 49 s each on 16 vCPUs (AMD EPYC).", "searches for saddles and their ends with a learned potential, and not DFT (76 atoms): 23 s on one shared H100.", "rev-vdW-DF2 force constants of an adsorbate by finite differences in our DFT code, 2 runs (76 atoms): 509 to 627 s each on 16 vCPUs (AMD EPYC)."]}